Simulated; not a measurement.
{"formula": "ZrCo2Ga3", "space_group": "P6/mmm", "property": "electric field gradients and quadrupole couplings", "method": {"name": "r²SCAN", "program": "dft", "known_error": "In our tests on 74 crystals, none a known magnet or with a U, 83 quadrupole couplings lay typically 10% from the measured ones, but small ones can be far off, and in four salts with nearly degenerate d orbitals Fe's Mössbauer splittings were mostly 1.6 to 3 times too large."}, "notes": ["The gradients are for atoms at rest. Vzz is the tensor's principal value of largest size. A coupling is the size of eQVzz/h, for the isotope's tabulated quadrupole moment Q (Stone, IAEA, INDC(NDS)-0833, 2021).", "The gradients are those of the magnetic state, whose order, uneven filling of the orbitals or slight distortion can give a site a gradient or an asymmetry that the structure's symmetry forbids. Where it makes a site's atoms differ, the largest is given. An NQR line leaves out the hyperfine field of that order, which would split it.", "The remaining notes are on the crystal's structure and ground state.", "r²SCAN puts the magnetic metals Cr, Fe and Co too low in energy beside many of their compounds, so one that has been made can seem unstable, most of all where that element is among its competing phases."], "caution": "Some of these results are doubtful; see the notes after them.", "structure": {"cell": {"a": 5.027, "c": 3.918}, "sites": [["Zr", "1a", 0, 0, 0], ["Co", "2c", "1/3", "2/3", 0], ["Ga", "3g", 0.5, 0, 0.5]], "relaxed_in": "r²SCAN", "starting_structure": "a calculated one from the Alexandria database"}, "values": {"sites": {"Zr": {"Vzz_1e21_V_per_m2": 9.83, "asymmetry": 0.1, "isotope": "91Zr", "quadrupole_coupling_size_MHz": 41.8, "highest_NQR_line_MHz": 12.5}, "Co": {"Vzz_1e21_V_per_m2": 2.25, "asymmetry": 0.24, "isotope": "59Co", "quadrupole_coupling_size_MHz": 22.8, "highest_NQR_line_MHz": 4.86}, "Ga": {"Vzz_1e21_V_per_m2": -9.56, "asymmetry": 0.53, "Vzz_axis": "along c", "isotope": "69Ga", "quadrupole_coupling_size_MHz": 39.5, "highest_NQR_line_MHz": 20.7}}}, "ground_state": {"method": "r²SCAN", "program": "dft", "energy_above_hull_meV_per_atom": 76, "magnetic_order": "antiferromagnetic"}, "notes_on_the_results": {"notes": ["By Löwdin's projections, Ga's p orbital along the axis of Vzz holds 1.00 electrons, and the two across it 0.76 each on average. These counts move charge from anions to cations, so they compare only between sites with like neighbours, and to about 0.03 electron. In our tests such counts followed large changes of a gradient, but not always those of about 10%.", "At Zr and Co, a coarser mesh of k-points may change the gradient by up to a quarter, or by 0.04 × 10²¹ V/m² where it is small.", "The remaining notes are on the crystal's structure and ground state.", "DFT often gives a metal weak moments that the real one lacks, so this one's may not be real."]}, "run_times": {"this_property": ["r²SCAN single point with electric field gradients, 2 runs (12 atoms, spin-polarised): 21 s (600 k-points) and 41 s (1,215 k-points) on 16 vCPUs (AMD EPYC).", "r²SCAN single point (12 atoms, 700 k-points, spin-polarised): 41 s on 16 vCPUs (AMD EPYC).", "Together these used 27 vCPU-minutes."]}}